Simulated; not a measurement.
{"formula": "Cd3BeTe4", "space_group": "I-42m", "property": "point defect", "of": {"defect": "Cd on Te's site"}, "method": {"name": "r²SCAN+rVV10 supercell at one k-point, searched from several starting structures in PBEsol, corrected for its size, and set against HSE06's band edges", "program": "VASP 6.6.1, with our DFT code for the band edges and the permittivity, and pydefect 0.10.1 for the correction"}, "notes": ["Charges from +2 to −4 were calculated, in a supercell of 48 atoms whose images lie 11.8 Å apart. There, at one mean-value k-point, away from Γ, VASP relaxed 22 defect structures with PBEsol, and then, with r²SCAN+rVV10, the best at each charge that the defect held. A relaxation stops, often at its first step in the second functional, once it is predicted to gain under 4 meV more in the first or 8 meV in the second, and that gain is counted. One that runs out of steps may have up to 50 meV left. The size correction (after Kumagai and Oba) uses a static permittivity of 10.1 to 10.4 by axis.", "The remaining notes are on the crystal's structure and ground state.", "The gap in r²SCAN+rVV10 is typically 20 to 30% too narrow, by our tests.", "With spin–orbit coupling a gap in r²SCAN+rVV10 is usually too narrow, so it needn't be nearer the real one than the gap without."], "caution": "Some of these results are doubtful; see the notes after them.", "values": {"host_band_gap_eV": 2.07, "stable_charges": [2, 1, 0, -1, -2], "transition_levels": [{"charges": "+2/+1", "above_valence_band_eV": 0.88, "below_conduction_band_eV": 1.19}, {"charges": "+1/0", "above_valence_band_eV": 0.93, "below_conduction_band_eV": 1.14}, {"charges": "0/-1", "above_valence_band_eV": 1.53, "below_conduction_band_eV": 0.54}, {"charges": "-1/-2", "above_valence_band_eV": 2.0, "below_conduction_band_eV": 0.06}], "formation_energy_with_fermi_level_at_valence_band_top_eV": {"+2": 0.53, "+1": 1.41, "0": 2.34, "-1": 3.87, "-2": 5.87, "-3": 8.92}, "formation_energy_with_fermi_level_in_mid_gap_eV": 2.34, "growth_for_these_energies": {"favours_the_defect": "most", "chemical_potentials_from_elements_at_0_K_eV": {"Cd": -0.11, "Te": -0.92}, "in_equilibrium_with": ["the phases into which the crystal would decompose, in its place", "elemental Be", "solid BeTe from the Materials Project", "solid CdTe from the Materials Project"]}, "opposite_growth": {"chemical_potentials_from_elements_at_0_K_eV": {"Cd": -1.03, "Te": 0.0}, "in_equilibrium_with": ["the phases into which the crystal would decompose, in its place", "elemental Te", "solid CdTe from the Materials Project"], "adds_to_formation_energy_eV": 1.84}, "unpaired_electrons": {"+2": 0, "+1": 1, "0": 0, "-1": 1, "-2": 0}, "capture_of_a_carrier": {"charge_before": 1, "captures": "electron", "zero_phonon_line_eV": 1.14, "relaxation_energy_eV": 0.65, "mean_phonon_energy_meV": 16, "huang_rhys_factor": 41.5, "classical_barrier_to_nonradiative_capture_eV": 0.09, "emission_peak_if_radiative_eV": 0.49, "emission_width_at_300_K_eV": 0.44}}, "structure": {"cell": {"a": 6.305, "c": 12.496}, "sites": [["Cd", "2a", 0, 0, 0], ["Cd", "4d", 0, 0.5, 0.25], ["Be", "2b", 0, 0, 0.5], ["Te", "8i", 0.2248, 0.2248, 0.3857]], "relaxed_in": "r²SCAN+rVV10", "starting_structure": "a calculated one from the Alexandria database"}, "ground_state": {"method": "r²SCAN+rVV10", "program": "our DFT code", "energy_above_hull_meV_per_atom": 15, "magnetic_order": "none"}, "notes_on_the_results": {"notes": ["Aligned by the mean electrostatic potential, HSE06's valence-band top lies 0.23 eV below r²SCAN+rVV10's, and its conduction-band bottom 0.16 eV above r²SCAN+rVV10's, whose gap is 1.67 eV with the supercell's settings. These values leave out spin–orbit coupling, which narrows the ground state's gap by 0.27 eV. Unless it is said below, a deep level stays put while those edges move, so its depth changes by that edge's shift.", "At a charge of −2, it has 1 Be at 2.31 Å and 3 Cd at 2.71 to 2.84 Å, where Te had 1 Be at 2.46 Å and 3 Cd at 2.81 to 2.84 Å, and lies 0.7 Å off the site, and 2 Cd atoms have moved 0.8 to 1.0 Å off their sites. At a charge of −1, with one unpaired electron and 60% of the atoms' spin on one Be and two Cd, it has 1 Be at 2.40 Å and 3 Cd at 2.71 to 2.89 Å, where Te had 1 Be at 2.46 Å and 3 Cd at 2.81 to 2.84 Å, and lies 0.6 Å off the site, and 2 Cd atoms have moved 0.8 to 0.9 Å off their sites. At a charge of 0, it has 1 Be at 2.41 Å and 3 Cd at 2.89 to 2.99 Å, where Te had 1 Be at 2.46 Å and 3 Cd at 2.81 to 2.84 Å, and lies 0.5 Å off the site, and 2 Cd atoms have moved 0.8 Å off their sites. At a charge of +1, with one unpaired electron and 59% of the atoms' spin on one Be and two Cd, it has 1 Be at 2.53 Å and 3 Cd at 2.87 to 3.13 Å, where Te had 1 Be at 2.46 Å and 3 Cd at 2.81 to 2.84 Å, and lies 0.3 Å off the site. At a charge of +2, it has 1 Be at 2.88 Å and 3 Cd at 2.99 to 3.53 Å, where Te had 1 Be at 2.46 Å and 3 Cd at 2.81 to 2.84 Å, and lies 0.3 Å off the site.", "These energies put the crystal 15 meV per atom above its competing phases of other formulas, which is within the functional's error, so it is taken as level with them, which narrows the chemical potentials' range or fixes them.", "At a charge of +1 the defect can capture an electron from the conduction-band bottom, which frees 1.14 eV. The atoms then move, by 13.2 amu^½ Å in mass-weighted distance, and give 0.65 eV to phonons, so the emission peaks at 0.49 eV. Of that relaxation, 0.06 eV is the correction for the cell's size, mostly for the ions' polarisation beyond it. The motion and its forces are only those within the cell. By the forces that set off that motion, the phonons' mean energy is 16 meV, and so the Huang–Rhys factor is 42. That makes the band 0.24 eV wide at half its height in the cold, and 0.44 eV at 300 K. The two states' parabolas cross 0.09 eV up, which is the classical barrier to capture without light. Any error in HSE06's gap passes into these energies. Stiff modes rule the phonons' mean energy, so the Huang–Rhys factor is a lower bound. In our tests in GaN, this method's emission peaks were 0.15 to 0.9 eV too low.", "That near the conduction-band bottom, and at so high a charge, (−1/−2) may not lie in the gap at all, given the error of the correction for the cell's size.", "These further numbers aren't settled. At a charge of −1 the search for a trapped hole found one that is bound by 1.95 eV, but only 19% of it lies on its leading atom.", "With the Fermi level at the valence-band top, the formation energy is 12.31 eV at a charge of −4. By these runs that charge is never stable, and in a larger cell the defect may not keep it.", "At a charge of −3, where it isn't stable, the last carriers may be the band's own, which only so small a cell holds near the defect. The size correction reaches 1.8 eV, so the energy at a charge of −3 is less sure. The level (−1/−2) lies inside r²SCAN's own conduction band, and would leave the gap if it moved with that edge to HSE06's. The charge +1 is stable by only 0.02 eV, which is within this method's error, so it may not be stable at all. Only the nearest neighbours are listed, so longer bonds may be left out."], "on_the_method": {"known_error": "This sort of defect wasn't checked systematically, but donors' levels deeper than 0.1 eV were 0.4 eV from measured ones on average, and anion vacancies' 0.6 eV; formation energies were 0.5 eV off for Schottky and Frenkel pairs, nearly all in halides, and a like calculation of neutral oxygen vacancies was 0.8 eV off."}}, "run_times": {"this_property": ["Our DFT code, r²SCAN single point, 2 runs (8 atoms): 8 s (36 k-points) and 11 s (147 k-points) on 4 vCPUs (AMD EPYC).", "Our DFT code, r²SCAN single point with band energies, 2 runs (8 atoms, 36 k-points): 7 s (bands at 3 k-points) and 16 s (bands at 39 k-points) on 4 vCPUs (AMD EPYC).", "Our DFT code, HSE06 single point with band energies (8 atoms, 75 k-points, bands at 2 k-points): 69 s on 16 vCPUs (AMD EPYC).", "Our DFT code, r²SCAN single point with band energies (8 atoms, 75 k-points, bands at 4 k-points): 9 s on 4 vCPUs (AMD EPYC).", "Our DFT code, r²SCAN DFPT Γ-point phonons, permittivity and Born charges with their ground state (8 atoms, 75 k-points, 6×6×6 k-mesh for the density and further k-points of its own for the field's response): 51 s on 16 vCPUs (AMD EPYC).", "pydefect, finite-size charge corrections, 32 runs: 2 to 4 s each on 4 vCPUs (AMD EPYC), summing to 71 s.", "Its runs, timed or not, include those on the perfect crystal, and any on an element, but not those behind its hull of competing phases."]}}